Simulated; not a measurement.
{"formula": "MgSnAs2", "space_group": "I-42d", "property": "point defect", "of": {"defect": "Sn on As's site"}, "method": {"name": "HSE06 supercell at one k-point, with the atoms held where r²SCAN+rVV10 left them after a search in PBEsol, and corrected for its size", "program": "VASP 6.6.1, with our DFT code for the band gap and the permittivities, and pydefect 0.10.1 for the correction", "known_error": "This sort of defect wasn't checked systematically, but donors' levels deeper than 0.1 eV were 0.3 eV from measured ones on average, and anion vacancies' 0.5 eV."}, "notes": ["Charges from +3 to −1 were calculated, in a supercell of 48 atoms whose images lie 11.3 Å apart. There, at one mean-value k-point, away from Γ, VASP relaxed 17 defect structures with PBEsol, and then, with r²SCAN+rVV10, the best at each charge that the defect held. A relaxation stops, often at its first step in the second functional, once it is predicted to gain under 4 meV more in the first or 8 meV in the second, and that gain is counted. One that runs out of steps may have up to 50 meV left. The size correction (after Kumagai and Oba) uses a static permittivity of 11.7 to 12.5 by axis.", "Only the nearest neighbours are listed, so longer bonds may be left out."], "caution": "The crystal's structure or ground state is in some doubt; see the notes after the results.", "values": {"host_band_gap_eV": 1.3, "stable_charges": [1, 0, -1], "transition_levels": [{"charges": "+1/0", "above_valence_band_eV": 0.26, "below_conduction_band_eV": 1.04}, {"charges": "0/-1", "above_valence_band_eV": 0.93, "below_conduction_band_eV": 0.37}]}, "structure": {"cell": {"a": 6.072, "c": 11.871}, "sites": [["Mg", "4a", 0, 0, 0], ["Sn", "4b", 0, 0, 0.5], ["As", "8d", 0.2499, 0.25, 0.125]], "relaxed_in": "r²SCAN+rVV10", "starting_structure": "a calculated one from the Materials Project"}, "ground_state": {"method": "r²SCAN+rVV10", "program": "our DFT code", "energy_above_hull_meV_per_atom": 0, "magnetic_order": "none"}, "notes_on_the_results": {"notes": ["VASP then ran HSE06 on six of the defect's structures and on the perfect cell, with the atoms held. Those are the states that were stable in r²SCAN or might become so, and the hybrid hasn't tested any other charge. The valence-band top is the perfect cell's highest level, moved by r²SCAN's step from its k-point to the true top, and the gap of 1.3 eV is HSE06's by our DFT code. These values leave out spin–orbit coupling, which narrows the ground state's gap by 0.07 eV.", "As the Fermi level rises through the gap, the defect's charge goes from +1 to 0, then −1. (+1/0) lies 0.26 eV above the valence-band top and 1.04 eV below the conduction-band bottom. (0/−1) lies 0.93 eV above the valence-band top and 0.37 eV below the conduction-band bottom.", "Counting from the valence-band top, the study from r²SCAN+rVV10's energies, in the same gap, has (+1/0) at 0.18 eV; (0/−1) at 0.86 eV.", "At a charge of −1, it has 2 Mg at 2.73 Å and 2 Sn at 2.74 Å, where As had 2 Mg at 2.61 Å and 2 Sn at 2.61 Å. At a charge of 0, with one unpaired electron and 58% of the atoms' spin on one Sn, it has 2 Sn at 2.77 Å and 2 Mg at 2.79 to 2.87 Å, where As had 2 Mg at 2.61 Å and 2 Sn at 2.61 Å. At a charge of +1, it has 2 Sn at 2.79 to 2.82 Å and 2 Mg at 2.80 to 3.26 Å, where As had 2 Mg at 2.61 Å and 2 Sn at 2.61 Å, and lies 0.4 Å off the site.", "The remaining notes are on the crystal's structure and ground state.", "At its size, the gap in r²SCAN+rVV10 is typically 20 to 40% too narrow, by our tests, and can be under half the real one."]}, "run_times": {"this_property": ["Our DFT code, r²SCAN single point, 2 runs (8 atoms): 5 s (75 k-points) and 12 s (200 k-points) on 4 vCPUs.", "Our DFT code, r²SCAN single point with band energies, 3 runs (8 atoms): from 8 s (5×5×5 k-mesh, bands at 4 k-points) to 23 s (75 k-points, bands at 49 k-points) on 4 vCPUs, summing to 48 s.", "Our DFT code, HSE06 single point with band energies (8 atoms, 75 k-points, bands at 2 k-points): 52 s on 16 vCPUs (AMD EPYC).", "Our DFT code, r²SCAN DFPT Γ-point phonons, permittivity and Born charges with their ground state (8 atoms, 5×5×5 k-mesh, 9×9×9 k-mesh for the density and further k-points of its own for the field's response): 73 s on 16 vCPUs (AMD EPYC).", "pydefect, finite-size charge corrections, 25 runs: 2 to 3 s each on 4 vCPUs, summing to 55 s.", "Its runs, timed or not, include those on the perfect crystal, and the semilocal search for the defect's structures."]}}